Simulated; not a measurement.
{"formula": "Ca2MnVO7", "space_group": "Cm", "property": "infrared spectrum", "method": {"name": "r²SCAN+U (U = 1.7 eV on Mn and 1 eV on V), from the harmonic vibrations at Γ and the Born charges, with those charges from Berry phases, and with the electronic permittivity in HSE06", "program": "dft", "known_error": "In our tests of r²SCAN on 200 measured infrared and Raman lines of 41 crystals, half of the frequencies were within 1.6% and nine in ten within 7%, soft ones worst, but no intensity was compared with a measurement; none of those tests was on a magnet."}, "notes": ["In our tests HSE06's electronic permittivity was 5% below the measured one in MnO, and 7 to 25% below PBEsol+U's in four oxides.", "By symmetry, the optical modes are 17A′ + 13A″, seen in both Raman and infrared spectra.", "Only a few kinds of bond are examined in naming a mode's motion, so it may also stretch others.", "The lines are at their harmonic, transverse frequencies. Stability away from Γ wasn't calculated. Intensities are areas, averaged over directions and for a mole of the formula as it's written. A relative one has the largest as 100. Brackets give the direction of the field that is absorbed. Only the main shares of the kinetic energy are given.", "The remaining notes are on the crystal's structure and ground state.", "In our tests on oxides, the gap in r²SCAN with a U missed measured ones by 0.5 eV on average, and was about as often too wide as too narrow.", "r²SCAN+U can choose the wrong magnetic order, or give one to a crystal that really has none."], "caution": "Some of these results are doubtful; see the notes after them.", "values": {"infrared_active_lines": 30, "strongest_line_cm-1": 815, "its_intensity_km_per_mol": 2455, "total_intensity_km_per_mol": 10358, "highest_polar_longitudinal_frequency_cm-1": 994, "lines": [{"frequency_cm-1": 95, "symmetry": "A′ (⊥ b)", "relative_intensity": 2, "raman_active": true, "kinetic_energy": "O 95%"}, {"frequency_cm-1": 104, "symmetry": "A″ (∥ b)", "relative_intensity": 3, "raman_active": true, "kinetic_energy": "O 81%, Ca 17%"}, {"frequency_cm-1": 120, "symmetry": "A″ (∥ b)", "relative_intensity": 0, "raman_active": true, "kinetic_energy": "Ca 55%, O 25%"}, {"frequency_cm-1": 135, "symmetry": "A″ (∥ b)", "relative_intensity": 0, "raman_active": true, "kinetic_energy": "O 67%, Ca 20%"}, {"frequency_cm-1": 149, "symmetry": "A′ (⊥ b)", "relative_intensity": 0, "raman_active": true, "kinetic_energy": "O 43%, Ca 26%, Mn 16%"}, {"frequency_cm-1": 166, "symmetry": "A″ (∥ b)", "relative_intensity": 0, "raman_active": true, "kinetic_energy": "O 97%"}, {"frequency_cm-1": 197, "symmetry": "A′ (⊥ b)", "relative_intensity": 16, "raman_active": true, "kinetic_energy": "Ca 66%, O 16%"}, {"frequency_cm-1": 203, "symmetry": "A″ (∥ b)", "relative_intensity": 0, "raman_active": true, "kinetic_energy": "Ca 64%, O 27%"}, {"frequency_cm-1": 220, "symmetry": "A′ (⊥ b)", "relative_intensity": 15, "raman_active": true, "kinetic_energy": "Ca 47%, O 32%"}, {"frequency_cm-1": 247, "symmetry": "A′ (⊥ b)", "relative_intensity": 1, "raman_active": true, "kinetic_energy": "Ca 54%, O 36%"}, {"frequency_cm-1": 273, "symmetry": "A′ (⊥ b)", "relative_intensity": 0, "raman_active": true, "kinetic_energy": "O 75%"}, {"frequency_cm-1": 282, "symmetry": "A″ (∥ b)", "relative_intensity": 17, "raman_active": true, "kinetic_energy": "Ca 53%, O 31%"}, {"frequency_cm-1": 286, "symmetry": "A″ (∥ b)", "relative_intensity": 1, "raman_active": true, "kinetic_energy": "Ca 49%, O 34%"}, {"frequency_cm-1": 295, "symmetry": "A′ (⊥ b)", "relative_intensity": 20, "raman_active": true, "kinetic_energy": "O 75%, Ca 16%"}, {"frequency_cm-1": 313, "symmetry": "A′ (⊥ b)", "relative_intensity": 0, "raman_active": true, "kinetic_energy": "O 68%"}, {"frequency_cm-1": 325, "symmetry": "A′ (⊥ b)", "relative_intensity": 0, "raman_active": true, "kinetic_energy": "O 73%"}, {"frequency_cm-1": 327, "symmetry": "A″ (∥ b)", "relative_intensity": 0, "raman_active": true, "kinetic_energy": "O 90%"}, {"frequency_cm-1": 353, "symmetry": "A″ (∥ b)", "relative_intensity": 3, "raman_active": true, "kinetic_energy": "O 88%"}, {"frequency_cm-1": 362, "symmetry": "A′ (⊥ b)", "relative_intensity": 0, "raman_active": true, "kinetic_energy": "O 81%"}, {"frequency_cm-1": 378, "symmetry": "A′ (⊥ b)", "relative_intensity": 24, "raman_active": true, "kinetic_energy": "O 83%"}, {"frequency_cm-1": 382, "symmetry": "A″ (∥ b)", "relative_intensity": 0, "raman_active": true, "kinetic_energy": "O 91%"}, {"frequency_cm-1": 436, "symmetry": "A″ (∥ b)", "relative_intensity": 0, "raman_active": true, "kinetic_energy": "O 97%"}, {"frequency_cm-1": 463, "symmetry": "A′ (⊥ b)", "relative_intensity": 0, "raman_active": true, "kinetic_energy": "O 39%, V 36%, Mn 25%"}, {"frequency_cm-1": 766, "symmetry": "A′ (⊥ b)", "relative_intensity": 96, "raman_active": true, "kinetic_energy": "O 84%", "motion": "stretches Mn–O and V–O"}, {"frequency_cm-1": 804, "symmetry": "A″ (∥ b)", "relative_intensity": 93, "raman_active": true, "kinetic_energy": "O 67%, Mn 17%, V 17%", "motion": "stretches Mn–O and V–O"}, {"frequency_cm-1": 815, "symmetry": "A′ (⊥ b)", "relative_intensity": 100, "raman_active": true, "kinetic_energy": "O 67%, Mn 18%", "motion": "stretches Mn–O and V–O"}, {"frequency_cm-1": 832, "symmetry": "A′ (⊥ b)", "relative_intensity": 2, "raman_active": true, "kinetic_energy": "O 69%, V 20%", "motion": "stretches V–O and Mn–O"}, {"frequency_cm-1": 854, "symmetry": "A″ (∥ b)", "relative_intensity": 0, "raman_active": true, "kinetic_energy": "O 68%, V 18%", "motion": "stretches V–O and Mn–O"}, {"frequency_cm-1": 883, "symmetry": "A′ (⊥ b)", "relative_intensity": 6, "raman_active": true, "kinetic_energy": "O 90%"}, {"frequency_cm-1": 925, "symmetry": "A′ (⊥ b)", "relative_intensity": 19, "raman_active": true, "kinetic_energy": "O 98%", "motion": "stretches V–O and Mn–O"}]}, "structure": {"cell": {"a": 7.17, "b": 9.272, "c": 4.909, "beta": 101.78}, "sites": [["Ca", "4b", 0, 0.1949, 0], ["Mn", "2a", 0.2696, 0, 0.5907], ["V", "2a", 0.7195, 0, 0.4127], ["O", "2a", 0.1206, 0, 0.2827], ["O", "2a", 0.4958, 0, 0.5069], ["O", "2a", 0.8861, 0, 0.712], ["O", "4b", 0.2386, 0.3502, 0.2216], ["O", "4b", 0.2611, 0.1503, 0.7746]], "relaxed_in": "r²SCAN+U (U = 1.7 eV on Mn and 1 eV on V)", "starting_structure": "a calculated one from the Open Quantum Materials Database"}, "ground_state": {"method": "r²SCAN+U", "program": "dft", "energy_above_hull_meV_per_atom": 98, "magnetic_order": "antiferromagnetic"}, "notes_on_the_results": {"notes": ["The second strongest line, at 766 cm⁻¹, is 96% as strong as the strongest, so a small error could make them change places.", "The Born charges, as means over directions and each element's atoms, are 2.79 for Ca, 3.87 for Mn, 4.20 for V and −1.95 for O. A line's dipole needn't follow from the mean Born charges, since their principal values run from −5.51 to −0.64 for O."]}, "run_times": {"this_property": ["r²SCAN+U finite-difference Γ-point phonons with their ground state (22 atoms, 48 k-points, spin-polarised): 12 min on 16 vCPUs (Intel Xeon).", "r²SCAN+U single point with Berry-phase polarisation, 39 runs (22 atoms, 4×4×4 k-mesh, spin-polarised): 19 s to 2.5 min each on 16 vCPUs (Intel Xeon), summing to 26 min.", "HSE06 single point (22 atoms, 18 k-points, spin-polarised): 4.6 min on 16 vCPUs (Intel Xeon).", "HSE06 DFPT permittivity and Born charges with their ground state (22 atoms, 18 k-points, further k-points of its own for the field's response, spin-polarised): 4.7 min on 32 vCPUs (Intel Xeon).", "Together these used 14 vCPU-hours."]}}